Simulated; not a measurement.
{"formula": "NaLi2InBr6", "space_group": "R3", "property": "refractive index and optical absorption", "method": {"name": "r²SCAN+rVV10 by independent particles, moved to HSE06's gap, without excitons, local fields, phonons or spin–orbit coupling", "program": "dft", "known_error": "In our tests on 54 crystals with direct gaps over 1.2 eV, it missed the refractive index measured below the gap by 3% on average, while Abbe numbers were about a quarter too high, and absorption near the edge was often only half the measured."}, "notes": ["The onsets share the error of HSE06's gap. In our tests on 31 oxides and halides of Zn, Cd, Ga, In, Ge, Sn or Sb, HSE06's gap was nearly always narrower than the measured one, by 0.55 eV on average.", "The remaining notes are on the crystal's structure and ground state.", "The gap of a halide in r²SCAN+rVV10 is typically 25 to 35% too narrow, by our tests."], "caution": "Some of these results are doubtful; see the notes after them.", "structure": {"cell": {"a": 6.86, "c": 19.002}, "sites": [["Na", "3a", 0, 0, 0], ["Li", "3a", 0, 0, 0.1916], ["Li", "3a", 0, 0, 0.6973], ["In", "3a", 0, 0, 0.5096], ["Br", "9b", 0.0037, 0.341, 0.7695], ["Br", "9b", 0.0403, 0.6945, 0.2651]], "relaxed_in": "r²SCAN+rVV10", "starting_structure": "a calculated one from the Alexandria database"}, "values": {"refractive_index_at_long_wavelengths": 1.88, "electronic_permittivity": 3.55, "refractive_index_at_589_nm": 1.94, "refractive_index_at_589_nm_by_polarisation": {"across c": 1.94, "along c": 1.93}, "birefringence_at_long_wavelengths": 0.004, "birefringence_at_589_nm": 0.004, "abbe_number": 23, "onset_of_direct_absorption_at_1_per_μm_eV": 3.89, "onset_above_band_gap_eV": 0.03, "onset_of_direct_absorption_at_10_per_μm_eV": 4.19, "direct_absorption_at_589_nm_per_μm": 0, "efficiency_of_an_ideal_solar_cell_0.5_μm_thick_by_direct_absorption_percent": 0.1}, "ground_state": {"method": "r²SCAN+rVV10", "program": "dft", "energy_above_hull_meV_per_atom": 20, "magnetic_order": "none"}, "notes_on_the_results": {"notes": ["Every transition is moved up by 0.64 eV, which makes the least direct gap 3.88 eV, as in HSE06. The band gap in HSE06 is 3.86 eV, and without phonons nothing is absorbed between the two.", "The transition across r²SCAN+rVV10's least direct gap, at Γ, is allowed: its Kane energy 2|p|²/m is 3.54 eV, as a mean over polarisations (3.1 across c and 4.4 along c). That is summed over the 3 transitions within about 0.03 eV of the lowest.", "The polarisations' onsets lie close together: their spread, from where one reaches 1 per μm to where all do, is 0.01 eV.", "Up to 11 eV, the mean ε₂, smoothed by 0.1 eV, has peaks of 1.7 at 4.6 eV, 3.5 at 6.8 eV, 6.2 at 8.0 eV and 5.2 at 10.0 eV.", "Spin–orbit coupling, which is left out, narrows the least direct gap by 0.16 eV, and may move the onsets by as much."]}, "run_times": {"this_property": ["HSE06 single point with band energies (10 atoms, 25 k-points, bands at 6 k-points): 27 s on 16 vCPUs (Intel Xeon).", "r²SCAN+rVV10 single point with independent-particle optics (10 atoms, 4×4×4 k-mesh, 83 bands, k·p interpolation between the k-points): 77 s on 4 vCPUs (Intel Xeon).", "r²SCAN+rVV10 single point with independent-particle optics (10 atoms, 4×4×4 k-mesh, 1 k-point for the optics, 21 empty bands): 64 s on 4 vCPUs (Intel Xeon).", "Together these used 17 vCPU-minutes."]}}